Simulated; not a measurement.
{"formula": "SrLaPt2", "space_group": "Amm2", "property": "surface energy and work function", "of": {"face": "(0 1 1)", "terminations": ["Sr, with Pt at 1.05 Å beneath it as cut", "La, with Pt at 1.09 Å beneath it as cut"]}, "method": {"name": "r²SCAN on a slab", "program": "dft", "known_error": "In our r²SCAN tests, work functions were 0.2 eV too low on average and up to 0.7 (37 faces of 16 crystals), and five elements' mean surface energies within 21% of measurement; compounds' are untested."}, "notes": ["The surface stress is rough: in our test on one face of a metal, it went from 0.8 to 1.9 N/m with the mesh and the thickness.", "The cut breaks 11.2 La–Pt (3.08 to 3.15 Å) and 11.2 Sr–Pt (3.11 to 3.24 Å) bonds per nm², for the two new faces together.", "The slab's two sides differ, so its energy and stress are their means, and any pair of numbers is in the order of the terminations.", "The slab is bare and stoichiometric. A learned potential (PET-OMat) chose its cut and starting positions, from which r²SCAN relaxed it, with its middle held. A reconstruction may have been missed, and no other thickness was tried.", "The values leave out spin–orbit coupling."], "structure": {"cell": {"a": 4.503, "b": 4.063, "c": 11.231}, "sites": [["Sr", "2a", 0, 0, 0], ["La", "2b", 0.5, 0, 0.2744], ["Pt", "2a", 0, 0, 0.7246], ["Pt", "2b", 0.5, 0, 0.5597]], "relaxed_in": "r²SCAN", "starting_structure": "a calculated one from the Alexandria database", "slab": {"atoms": 16, "thickness_A": 15.3, "surface_cell": {"a": 4.5, "b": 5.97, "gamma": 90.0}}}, "values": {"mean_surface_energy_J_per_m2": 0.98, "work_function_eV": [2.04, 2.19], "mean_tensile_surface_stress_averaged_over_directions_N_per_m": 1.4, "outer_atoms_move_out_from_slab_middle_A": [{"Sr": -0.02}, {"La": -0.23}]}, "ground_state": {"method": "r²SCAN", "program": "dft", "energy_above_hull_meV_per_atom": 34, "magnetic_order": "none"}, "notes_on_the_results": {"notes": ["Another cut of this face gives 1.05 J/m², as the mean of its two sides.", "The remaining notes are on the crystal's structure and ground state.", "The crystal lies 34 meV per atom above another structure of this formula, one built by analogy with a form of SrLaGa₂, in space group P2_1/m."]}, "run_times": {"this_property": ["The learned potential PET-OMat, first guess at the structure, which DFT may not use (4 atoms): 5 s on 4 vCPUs (AMD EPYC).", "The learned potential PET-OMat, screening and relaxations of candidate slabs, 3 runs (at most 112 atoms): from 18 s (1 face) to 97 s (13 faces) on 16 vCPUs, summing to 2.3 min.", "r²SCAN relaxation in a fixed cell, 5 runs (cell with vacuum): from 11 s (12 atoms, 72 k-points, 4 steps) to 3.0 min (32 atoms, 32 k-points, 5 steps) on 16 vCPUs, summing to 5.4 min.", "r²SCAN single point, 7 runs: from 12 s (8 atoms, 1,050 k-points) to 2.6 min (24 atoms, 70 k-points, cell with vacuum) on 16 vCPUs, summing to 7.6 min.", "r²SCAN single point, 3 runs (4 atoms): from 90 s (2,940 k-points) to 1.9 min (2,040 k-points) on 4 vCPUs (Intel Xeon), summing to 5.4 min.", "Together these used 4.4 vCPU-hours.", "These runs were for 5 cuts of its faces together."]}}